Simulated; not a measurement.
{"title": "Further dissociation, on bare W(110): first SiMe₃(NMe₂) dissociates at its bond to NMe₂; and in this step the fragment gives Me to the face", "sort": "further dissociation", "process": "Steps of this sort occur in an inhibitor's adsorption for area-selective deposition. These molecules and this surface are one of many combinations that were calculated for comparison, and need not be a working process.", "equation": "SiMe₃* → SiMe₂* + Me*", "notation": "A star marks what is bound to the surface. Me is methyl and NMe₂ is dimethylamido.", "surface": "bare W(110), carrying the product of SiMe₃(NMe₂) → SiMe₃* + NMe₂*. Its Si atom is bonded to three W of the face's own", "molecules": ["SiMe₃(NMe₂), (dimethylamino)trimethylsilane (DMATMS)"], "series": [{"series": "on several surfaces: first SiMe₃(NMe₂) dissociates at its bond to NMe₂; and in this step the fragment gives Me to the face", "what_changes": "the surface", "here": "bare W(110)"}], "method": {"slab": "The slab was cut from the bulk crystal, with 4 atomic layers. The lowest 2 are held at the bulk's places. The cell has r²SCAN+rVV10's own lattice constants. For this record DFT relaxed all but the 32 held atoms of the slab's 86 (W₆₄SiC₅H₁₅N), in a periodic cell of 10.95 by 10.95 Å at 109° (1.13 nm²) that is 25 Å high.", "dft": "Plane-wave PAW DFT in our DFT code, with a cutoff of 510 eV (around which the plane waves fade out), a 3×3 mesh of k-points centred on Γ, Gaussian smearing of 0.2 eV and a dipole correction. Structures were converged on r²SCAN+rVV10's own forces, to 0.03 eV/Å unless a doubt says otherwise, by our optimiser, in which a learned potential only chooses the next point. Each energy is then a single point with a search for lower electronic states, magnetic ones included. The values in rev-vdW-DF2 and RPBE are such single points on r²SCAN+rVV10's structures, and not those methods' own minima or saddles. RPBE has no dispersion term, so can put a state that dispersion binds, as it does a large adsorbed molecule, far too high.", "search": "Paths were searched with the potential PET-MAD (PET-MAD-S 1.6, learned from r²SCAN without spin), with D3(BJ) added. From 9 choices of reacting atoms it relaxed 224 poses with the bonds half made, tried to climb from 34 of them to saddles, and drove the bonds from 20 other starts, and found 45 paths, repeats included. The choices were of these sorts: towards a W atom bonded to one C, one Si and ten W; towards a W atom bonded to one N and ten W; towards a W atom bonded to ten W; towards a W atom bonded to one Si and ten W. A second learned potential made 158 further searches for saddles. 7 of the lowest paths were then tried in DFT. The record gives one that runs downhill from the gas if there is one, and otherwise the lowest, preferring those without side reactions. Each saddle has a negative curvature in DFT, and was followed down on both sides. A lower path, or another reaction altogether, may exist.", "zero_point_terms": "They are harmonic, from the vibrations of 17 atoms at and around the reacting bonds, with all the others held. Each is for r²SCAN+rVV10's own states, and needn't suit a method whose value is between others.", "warnings": "The optimiser's points go through the program's interface for dynamics, which can warn of a trajectory's energy whenever the search jumps to an unrelated structure. A real change of electronic state at a given structure shows against its single point, and is then listed as a doubt."}, "known_errors": ["This sort of step hasn't been checked against measurements. Where 17 of our saddles' energies from the gas were set against experiments, mostly for small molecules on silicon and metals, r²SCAN+rVV10 was off by 0.38 eV on average (70% of their mean size), and too low in 16. On the same structures the error was 0.30 eV (55%) in rev-vdW-DF2, 0.28 eV (51%) in RPBE.", "In 97 random steps of this kind, searched with one potential, a second search with twice the tries found a path more than 0.1 eV lower, or one with no barrier, in 16, where barriers averaged 0.9 eV. Three slower ones hadn't ended, and neither search can find a mechanism that wasn't among its routes.", "On our structures, mostly of non-metals, VASP's single points repeated 133 of r²SCAN+rVV10's barriers to 0.008 eV on average (1% of their mean size), and 159 reaction energies to 0.012 eV (1%). A finer k-mesh moved such values by under 0.01 eV on average (under 1%), and by 0.17 eV at most.", "Energies are electronic ones, extrapolated to no smearing, with no zero-point, thermal or entropy terms and no spin–orbit coupling. They hold for this slab and coverage, and the slab's size wasn't varied for this case."], "reacting_bonds": {"site_and_mechanism": "towards a W atom bonded to one N and ten W", "bonds_to_break": ["Si65–C70"], "pairs_that_the_search_drew_together": ["C70–W52"]}, "outcome": "One saddle was found on the path.", "values": [{"quantity": "barrier", "definition": "The energy of the saddle less that of the surface before the step. The path itself starts 0.08 eV above the latter, and no barrier between those two was calculated.", "eV": {"r²SCAN+rVV10": 0.48, "rev-vdW-DF2": 0.46, "RPBE": 0.49}, "agreement": "The slab's 2 methods with dispersion span 0.02 eV, or 4% of r²SCAN+rVV10's value.", "zero_point_term_to_add_eV": {"r²SCAN+rVV10": -0.02}}, {"quantity": "reverse barrier", "definition": "The energy of the saddle less that of the path's end.", "eV": {"r²SCAN+rVV10": 0.45, "rev-vdW-DF2": 0.41, "RPBE": 0.37}, "agreement": "The slab's 2 methods with dispersion span 0.04 eV, or 9% of r²SCAN+rVV10's value.", "zero_point_term_to_add_eV": {"r²SCAN+rVV10": 0.01}}, {"quantity": "reaction energy", "definition": "The energy of the path's end less that of the surface before the step. It's negative where the step releases energy. The product is the minimum in which this path ends, and may not be the lowest.", "eV": {"r²SCAN+rVV10": 0.03, "rev-vdW-DF2": 0.05, "RPBE": 0.12}, "agreement": "The slab's 2 methods with dispersion agree on the sign, and span 0.02 eV.", "zero_point_term_to_add_eV": {"r²SCAN+rVV10": -0.03}}, {"quantity": "reaction energy to the lowest product found", "definition": "The same equation's energy, to the lowest product of a separate search over sites and conformers, which a learned potential proposed and DFT relaxed. No path to that product was calculated. This case's series take this value. Its route or site, before it relaxed: towards a W atom bonded to one Si and ten W. In it Si65 is bonded to C74, C66, W55, W60 and W59; C70 is bonded to H73, H72, H71, W53, W57 and W56.", "eV": {"r²SCAN+rVV10": -0.42, "rev-vdW-DF2": -0.32, "RPBE": -0.23}, "agreement": "The slab's 2 methods with dispersion agree on the sign, and span 0.10 eV, or 24% of r²SCAN+rVV10's value. RPBE, without dispersion, has the same sign as r²SCAN+rVV10."}], "rate_constants": {"about": "log₁₀ of rates in s⁻¹ over one saddle at one site, by harmonic transition-state theory. Each takes its method's energies, and r²SCAN+rVV10's quantum vibrations of the atoms that the zero-point terms cover, with those under 50 cm⁻¹ raised to that. The spread is that of the methods with dispersion. It isn't the whole error, since tunnelling, other paths, anharmonic motion and the other atoms' entropy are left out. None is given where a barrier is too low for the theory, or from a molecule that the method binds by under 3kT. They haven't been checked against measurements, and aren't rates of growth or etching.", "tables": [{"of": "From the surface before the step over the saddle.", "rates": [{"celsius": 100, "log10_per_second": {"r²SCAN+rVV10": 6.6, "rev-vdW-DF2": 6.9, "RPBE": 6.5}, "spread_in_decades": 0.3}, {"celsius": 200, "log10_per_second": {"r²SCAN+rVV10": 7.9, "rev-vdW-DF2": 8.2, "RPBE": 7.9}, "spread_in_decades": 0.3}, {"celsius": 300, "log10_per_second": {"r²SCAN+rVV10": 8.8, "rev-vdW-DF2": 9.0, "RPBE": 8.8}, "spread_in_decades": 0.2}, {"celsius": 400, "log10_per_second": {"r²SCAN+rVV10": 9.5, "rev-vdW-DF2": 9.6, "RPBE": 9.4}, "spread_in_decades": 0.1}]}, {"of": "Backwards from the path's end over the saddle.", "rates": [{"celsius": 100, "log10_per_second": {"r²SCAN+rVV10": 6.1, "rev-vdW-DF2": 6.6, "RPBE": 7.1}, "spread_in_decades": 0.5}, {"celsius": 200, "log10_per_second": {"r²SCAN+rVV10": 7.4, "rev-vdW-DF2": 7.8, "RPBE": 8.2}, "spread_in_decades": 0.4}, {"celsius": 300, "log10_per_second": {"r²SCAN+rVV10": 8.3, "rev-vdW-DF2": 8.6, "RPBE": 8.9}, "spread_in_decades": 0.3}, {"celsius": 400, "log10_per_second": {"r²SCAN+rVV10": 8.9, "rev-vdW-DF2": 9.2, "RPBE": 9.4}, "spread_in_decades": 0.3}]}]}, "states": {"about": "All of these are r²SCAN+rVV10's, unless a key names another method. An atom's number is its place in the cell, and a bonded neighbour is any atom within about 1.3 times the sum of the covalent radii, which at a saddle can be a mere contact. Energies count from the surface before the step, with any arriving gas far away. An imaginary wavenumber is from DFT's curvature along a direction that the optimiser's model gave, so its size is a lower limit. A d band's centre is taken from 10 eV below the Fermi level to 5 eV above. The dipole is the whole cell's, and is positive where its positive end is on top.", "in_order": [{"state": "the surface before the step", "is": "a minimum", "energy_eV": 0.0, "lengths_Å": {"Si65–C70": 1.9, "C70–W52": 4.33}, "bonded_neighbours_Å": {"W52": "N79 2.21, 10 W at 2.69 to 3.19", "Si65": "C70 1.90, C74 1.92, C66 1.92, W56 2.62, W55 2.76, W60 2.77", "C70": "H73 1.09, H72 1.09, H71 1.10, Si65 1.90"}, "bader_charges_e": {"W52": 0.26, "Si65": 1.83, "C70": -0.69}, "work_function_eV": 3.7, "d_band_centres_from_the_fermi_level_eV": {"W52": -0.25}, "dipole_e_Å": 0.86}, {"state": "the path's start", "is": "a minimum", "energy_eV": 0.08, "lengths_Å": {"Si65–C70": 1.92, "C70–W52": 3.73}, "other_bonds_since_the_reactants": "W56–C70 and W56–H71 formed, and W60–C66 and W60–H69 parted"}, {"state": "the saddle", "is": "a saddle", "energy_eV": 0.48, "lengths_Å": {"Si65–C70": 2.35, "C70–W52": 3.22}, "imaginary_wavenumber_per_cm": 219, "bonded_neighbours_Å": {"W52": "N79 2.23, 10 W at 2.69 to 3.23", "Si65": "C66 1.89, C74 1.92, C70 2.35, W60 2.55, W56 2.58, W55 2.68", "C70": "H72 1.09, H73 1.10, H71 1.10, Si65 2.35, W56 2.38"}, "bader_charges_e": {"W52": 0.29, "Si65": 1.41, "C70": -0.47}, "work_function_eV": 3.76, "dipole_e_Å": 0.83, "other_bonds_since_the_reactants": "W56–C70 formed, and W60–C66 and W60–H69 parted"}, {"state": "the path's end", "is": "a minimum", "energy_eV": 0.03, "lengths_Å": {"Si65–C70": 3.2, "C70–W52": 2.51}, "bonded_neighbours_Å": {"W52": "H71 2.10, N79 2.31, C70 2.51, 10 W at 2.73 to 3.23", "Si65": "C66 1.89, C74 1.93, W60 2.47, W55 2.64, W56 2.81, W59 3.05", "C70": "H73 1.09, H72 1.10, H71 1.12, W56 2.25, W52 2.51"}, "bader_charges_e": {"W52": 0.4, "Si65": 1.1, "C70": -0.46}, "work_function_eV": 3.77, "dipole_e_Å": 0.81, "other_bonds_since_the_reactants": "W52–H71, W56–C70 and W59–Si65 formed, and W60–C66 and W60–H69 parted"}]}, "structures": {"about": "Positions in Å of the reacting groups and the atoms that hold them, with the vacuum along +z. The slab is periodic in its plane, so two bonded atoms may be printed a cell apart. The minima and saddles are r²SCAN+rVV10's.", "the path's start": "W52 4.53 2.54 12.70; W55 8.20 -0.02 12.72; W56 7.27 2.60 12.75; W59 10.96 -0.01 12.62; W60 10.08 2.59 12.65; Si65 8.68 1.71 14.79; C66 10.03 2.33 15.98; C70 7.13 2.68 15.37; H71 6.39 3.12 14.64; H72 7.45 3.55 15.94; H73 6.51 2.02 15.98; C74 8.43 -0.09 15.37", "the saddle": "W52 4.53 2.55 12.75; W55 8.18 -0.04 12.70; W56 7.26 2.59 12.77; W59 10.95 0.01 12.64; W60 10.08 2.60 12.64; Si65 8.79 1.70 14.65; C66 9.55 2.51 16.18; C70 6.74 2.77 15.09; H71 5.65 2.73 15.01; H72 7.00 3.76 15.47; H73 6.92 2.05 15.89; C74 8.40 -0.06 15.33", "the path's end": "W52 4.57 2.58 12.84; W55 8.16 -0.04 12.69; W56 7.30 2.56 12.78; W59 10.95 0.02 12.66; W60 10.08 2.61 12.64; Si65 9.12 1.48 14.62; C66 9.41 2.36 16.27; C70 6.20 2.78 14.73; H71 5.09 2.87 14.85; H72 6.54 3.71 15.22; H73 6.45 1.93 15.38; C74 8.46 -0.20 15.30"}, "run_times": ["search for the lowest product with the learned potential PET-MAD and D3(BJ), 2 runs (86 atoms): 201 to 253 s each on 16 vCPUs (AMD EPYC, Intel Xeon).", "first guesses at the step's saddles with the learned potential PET-MAD and D3(BJ), 2 runs (86 atoms): 211 to 336 s each on 16 vCPUs (AMD EPYC, Intel Xeon).", "relaxations with a learned potential, and not DFT, 2 runs (86 atoms): 24 to 69 s each on one shared H100.", "checks of the proposed structures with the learned potential PET-MAD and D3(BJ), 3 runs (86 atoms): 15 to 99 s each on 8 vCPUs (AMD EPYC, Intel Xeon).", "r²SCAN+rVV10 relaxation in our DFT code, with the learned potential PET-MAD choosing the steps, 10 runs (64 to 86 atoms): 88 to 598 s each on 16 vCPUs (AMD EPYC, Intel Xeon).", "r²SCAN+rVV10 single point in our DFT code, with a search for lower electronic states, 13 runs (64 to 86 atoms): 454 to 1,084 s each on 16 vCPUs (AMD EPYC, Intel Xeon).", "r²SCAN+rVV10 relaxation of a molecule in our DFT code, with the learned potential PET-MAD choosing the steps (22 atoms): 36 s on 8 vCPUs (AMD EPYC).", "r²SCAN+rVV10 single point of a molecule in our DFT code, with a search for lower electronic states (22 atoms): 35 s on 8 vCPUs (AMD EPYC).", "search for the step's paths with the learned potential PET-MAD and D3(BJ) (86 atoms): 1,403 s on 16 vCPUs (AMD EPYC).", "searches for saddles and their ends with a learned potential, and not DFT, 3 runs (86 atoms): 14 to 87 s each on one shared H100.", "turning groups about their bonds, with no energies: 4 s on 4 vCPUs (AMD EPYC).", "r²SCAN+rVV10 search for saddles and their ends in our DFT code, with the learned potential PET-MAD choosing the steps (86 atoms): 3,708 s on 16 vCPUs (AMD EPYC).", "rev-vdW-DF2 single point in our DFT code, with a search for lower electronic states, 2 runs (86 atoms): 344 to 447 s each on 16 vCPUs (AMD EPYC).", "RPBE single point in our DFT code, with a search for lower electronic states, 2 runs (86 atoms): 312 to 398 s each on 16 vCPUs (AMD EPYC, Intel Xeon).", "rev-vdW-DF2 single points on 2 structures in our DFT code, with a search for lower electronic states (86 atoms): 657 s on 16 vCPUs (AMD EPYC).", "RPBE single points on 2 structures in our DFT code, with a search for lower electronic states (86 atoms): 648 s on 16 vCPUs (AMD EPYC).", "r²SCAN+rVV10 force constants by finite differences in our DFT code, 3 runs (86 atoms): 3,822 to 4,433 s each on 16 vCPUs (AMD EPYC)."]}